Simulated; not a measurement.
{"material": "amorphous SiO₂/largely crystalline HfO₂ with an oxide layer of 75% B and 25% Tm", "family": "dipole layers between amorphous silica and largely crystalline hafnia", "design": {"dopant": "Tm", "codopant": "B", "share": 75}, "added_cations_1e14_per_cm2": {"B": 5.44, "Tm": 1.81}, "method": "Learned potentials made this structure. NEP89 quenched the two films, and PET-MAD relaxed them, and then, with every mass set to 25 u, melted the middle of the stack at 5000 K, held it at 3200 K for 4.5 ps, cooled it to 1400 K in 9 ps and then to 100 K, and relaxed it. r²SCAN in our DFT code at 500 eV (PAW, Γ point, dipole correction) then relaxed it for up to 12 steps, towards 0.12 eV/Å. Atoms tagged 0 stayed where the potentials put them, and those tagged 2 moved as one body. The undoped stacks' and crystalline oxides' values were calculated beforehand in our DFT code, with the same PAW files. A threshold shift is the vacuum step of a blank, which is the same stack with a layer of HfO₂, less this stack's. The learned potential is poor for open 4f shells, so it melted Lu in place of Tm, and only the DFT relaxation tells the two apart. There Tm is trivalent, with its 4f electrons held in the core, so their levels are left out of the gap.", "check_against_measurements": "This method missed its check: for six elements, differences between mean shifts were 0.32 V off, where 0.25 was allowed and predicting no change gives 0.44. That supports a large change's direction, and not its size. The other quantities are unchecked. No measured shift was compared for B. No measured shift was compared for Tm.", "limits": "There is no silicon channel, gate metal or fixed charge, and the layer was put at the interface by hand. The potentials have no explicit long-range electrostatics. PET-MAD's energies favour large dipoles more than r²SCAN's do, so it probably exaggerates differences between layers. The slab's free faces can set its gap. The melt's height is fixed by an assumed volume for each oxide, which the added thickness mostly repeats.", "note": "This is one small glass. Its step scatters from glass to glass by 0.6 to 1.2 V, depending on the layer, so only the mean of many is a prediction. A state's shares are as our DFT code divides it among the atoms, and another division would give other shares.", "caution": "Some of these results are doubtful; see the notes after them.", "zero_of_the_shifts": "The blank only adds HfO₂ to HfO₂, which should shift nothing, yet its vacuum step lies 0.26 ± 0.05 V from that of the stack with no layer, for an unknown cause. So the zero of these shifts is unsure by about that much, and those from the blank were mostly more negative than the measured ones. This layer's mean shift is negative from the blank and positive from the stack with no layer, so the calculation doesn't show which way it moves a threshold.", "threshold_shift_of_all_cells_V": {"mean": -0.228, "standard_error": 0.086, "cells": 127, "mean_from_the_stack_with_no_layer": 0.036}, "r2SCAN": {"vacuum_step_hafnia_less_silica_eV": -1.314, "slab_gap_eV": 4.068, "highest_filled_state_shares": {"O": 0.91, "Si": 0.0, "Hf": 0.0, "Tm": 0.05, "B": 0.03}, "lowest_empty_state_shares": {"O": 0.42, "Si": 0.0, "Hf": 0.56, "Tm": 0.01, "B": 0.01}, "threshold_shift_V": -0.279, "largest_force_left_eV_per_angstrom": 0.055, "dopants": {"B": {"effective_coordination_number": 2.91, "oxygen_bond_angstrom": 1.374, "share_of_its_oxygens_on_Si": 0.12, "share_of_its_oxygens_on_Hf": 0.56}, "Tm": {"effective_coordination_number": 5.59, "oxygen_bond_angstrom": 2.239, "share_of_its_oxygens_on_Si": 0.09, "share_of_its_oxygens_on_Hf": 0.64}}, "Si_O_Si_bridges": 47, "oxygens_on_one_Si": 2, "O_O_bonds": 0}, "structure_from_the_learned_potentials": {"cell_angstrom": [10.5, 10.5, 29.0], "elements": "O O O Si O O Si O O Si Si Si O O Si Si O Si O Si O Si Si Si O O Si O Si O O O Si Si O O Si O O Si O O Si O O O O O O O O O O Si O Si Si O O Si O O O O O O O O Si O O O O O O O Hf Hf Hf Hf Hf Hf O Hf O Hf O O O O Hf O Hf O O O Hf O O Hf O O O O O O Hf Hf O O O O Hf Hf O O O O O O O O O O Hf O O O O O Hf Hf Hf Hf O Hf O Hf O O O O O Hf O O O Tm O B Tm O B O B B O O O O B O B O", "tags": "10010000100000111011110111110010001010000100001011110011000110000111010121122221211111121222112222112211111121212121211121222121221122221212122111111111111111111111", "positions_angstrom": [[1.163, 10.066, 12.95], [1.394, 6.51, 7.562], [8.62, 4.161, 5.305], [0.647, 6.442, 11.044], [8.257, 10.079, 8.844], [5.277, 7.773, 5.776], [3.845, 8.242, 6.344], [9.301, 0.424, 6.743], [4.918, 8.296, 10.309], [4.896, 7.31, 9.055], [1.675, 0.043, 8.93], [8.517, 4.153, 8.432], [9.757, 8.275, 7.476], [2.667, 0.768, 7.893], [8.538, 10.053, 10.41], [6.511, 1.431, 11.075], [5.593, 2.26, 12.142], [6.628, 7.547, 6.63], [4.485, 5.898, 9.806], [2.518, 0.045, 12.03], [3.998, 2.188, 10.02], [7.719, 8.029, 12.224], [4.367, 3.67, 6.347], [5.151, 9.187, 11.619], [10.075, 9.861, 10.897], [10.139, 5.332, 11.642], [8.535, 5.069, 11.518], [0.78, 7.716, 12.037], [2.022, 5.938, 6.179], [6.277, 7.185, 8.197], [7.81, 8.651, 10.744], [3.202, 4.806, 6.213], [3.911, 0.792, 6.882], [8.727, 9.536, 7.394], [6.521, 2.336, 9.71], [3.847, 7.892, 7.948], [10.468, 9.076, 12.262], [3.892, 2.138, 5.924], [4.679, 3.568, 7.937], [0.535, 7.675, 8.282], [0.061, 2.708, 6.473], [6.889, 3.386, 14.576], [7.195, 4.681, 5.975], [7.486, 8.92, 6.562], [1.434, 8.998, 8.526], [0.747, 5.16, 5.462], [7.415, 9.321, 17.816], [3.81, 9.864, 6.102], [0.017, 7.026, 9.668], [8.027, 0.876, 11.238], [6.24, 8.56, 12.695], [2.98, 1.567, 12.405], [7.202, 4.192, 7.513], [10.064, 4.243, 6.124], [9.042, 8.677, 13.001], [3.65, 5.583, 11.187], [5.148, 2.332, 8.865], [7.341, 6.294, 5.914], [0.371, 0.977, 8.729], [4.052, 2.522, 11.611], [2.168, 0.023, 10.466], [2.702, 7.331, 5.59], [9.688, 4.899, 7.576], [8.979, 2.593, 8.549], [5.714, 4.137, 5.497], [2.111, 5.867, 10.798], [3.691, 4.068, 11.748], [8.26, 4.759, 9.931], [9.943, 1.676, 7.598], [4.177, 6.467, 12.43], [5.21, 1.019, 7.878], [3.736, 9.53, 12.353], [10.044, 0.885, 23.695], [2.801, 9.007, 15.908], [4.572, 10.383, 17.832], [1.295, 3.278, 21.68], [3.048, 4.696, 22.161], [1.295, 2.033, 23.267], [8.301, 7.278, 23.27], [8.622, 2.838, 19.539], [6.547, 4.697, 22.16], [6.632, 0.561, 18.358], [2.043, 9.973, 19.48], [7.997, 8.606, 19.536], [6.566, 9.973, 20.099], [3.018, 9.108, 18.008], [0.355, 7.79, 15.237], [8.306, 8.527, 21.688], [1.855, 4.575, 17.767], [1.297, 5.806, 21.88], [10.048, 9.942, 22.173], [1.298, 8.528, 21.687], [0.302, 0.162, 18.703], [3.103, 4.786, 20.067], [10.051, 8.574, 23.65], [3.046, 8.576, 23.643], [8.296, 2.031, 23.265], [3.045, 3.328, 23.636], [3.915, 7.725, 19.537], [7.066, 5.647, 18.316], [10.046, 3.327, 23.641], [4.796, 0.558, 21.877], [6.25, 7.367, 19.905], [8.584, 1.146, 18.41], [6.628, 2.089, 19.81], [4.888, 4.82, 18.037], [3.219, 5.968, 18.369], [1.369, 3.65, 19.551], [4.798, 5.81, 21.872], [3.558, 3.105, 15.906], [6.544, 3.327, 23.631], [1.608, 7.336, 18.169], [3.044, 9.944, 22.17], [3.578, 1.649, 17.27], [3.051, 6.133, 23.689], [6.466, 4.684, 20.073], [8.298, 0.554, 21.881], [10.101, 4.433, 20.042], [9.544, 0.623, 14.827], [0.209, 2.091, 19.231], [3.046, 0.888, 23.692], [8.709, 6.934, 18.472], [1.294, 0.556, 21.882], [4.794, 3.284, 21.677], [6.546, 9.945, 22.169], [8.013, 3.895, 12.496], [6.548, 6.134, 23.688], [3.204, 2.402, 19.042], [8.302, 3.278, 21.679], [8.299, 5.807, 21.877], [5.53, 4.136, 15.778], [5.079, 3.31, 19.511], [4.795, 2.033, 23.261], [4.799, 7.28, 23.267], [10.047, 6.132, 23.693], [10.048, 4.693, 22.165], [6.666, 5.608, 16.423], [1.298, 7.279, 23.272], [8.143, 4.048, 18.125], [6.549, 8.576, 23.641], [3.899, 7.231, 16.877], [4.797, 8.532, 21.685], [6.544, 0.887, 23.69], [10.353, 7.33, 17.278], [3.924, 7.529, 14.456], [0.741, 2.186, 15.217], [1.5, 5.766, 14.29], [0.79, 10.088, 15.378], [4.514, 5.219, 14.48], [4.2, 6.353, 13.809], [1.6, 4.057, 15.57], [5.555, 2.291, 17.496], [3.551, 7.877, 15.694], [10.496, 5.678, 16.083], [0.624, 6.435, 15.038], [9.946, 1.901, 14.781], [1.905, 0.466, 17.146], [7.791, 6.425, 12.083], [5.676, 0.056, 10.936], [9.757, 9.6, 19.999], [5.037, 7.832, 20.306], [9.228, 2.984, 14.29], [8.021, 3.404, 13.814], [10.347, 9.344, 17.227]]}, "structure_after_r2SCAN": {"cell_angstrom": [10.5, 10.5, 29.0], "elements": "O O O Si O O Si O O Si Si Si O O Si Si O Si O Si O Si Si Si O O Si O Si O O O Si Si O O Si O O Si O O Si O O O O O O O O O O Si O Si Si O O Si O O O O O O O O Si O O O O O O O Hf Hf Hf Hf Hf Hf O Hf O Hf O O O O Hf O Hf O O O Hf O O Hf O O O O O O Hf Hf O O O O Hf Hf O O O O O O O O O O Hf O O O O O Hf Hf Hf Hf O Hf O Hf O O O O O Hf O O O Tm O B Tm O B O B B O O O O B O B O", "tags": "10010000100000111011110111110010001010000100001011110011000110000111010121122221211111121222112222112211111121212121211121222121221122221212122111111111111111111111", "positions_angstrom": [[1.262, 10.117, 12.879], [1.394, 6.51, 7.562], [8.62, 4.161, 5.305], [0.688, 6.461, 11.042], [8.257, 10.079, 8.844], [5.277, 7.773, 5.776], [3.845, 8.242, 6.344], [9.301, 0.424, 6.743], [4.963, 8.318, 10.285], [4.896, 7.31, 9.055], [1.675, 0.043, 8.93], [8.517, 4.153, 8.432], [9.757, 8.275, 7.476], [2.667, 0.768, 7.893], [8.591, 10.075, 10.402], [6.575, 1.451, 11.042], [5.656, 2.247, 12.137], [6.628, 7.547, 6.63], [4.487, 5.906, 9.798], [2.601, 0.093, 11.979], [4.02, 2.224, 10.039], [7.787, 8.055, 12.224], [4.367, 3.67, 6.347], [5.232, 9.222, 11.574], [10.129, 9.89, 10.89], [10.158, 5.379, 11.651], [8.563, 5.12, 11.476], [0.86, 7.768, 11.978], [2.022, 5.938, 6.179], [6.277, 7.185, 8.197], [7.896, 8.658, 10.742], [3.202, 4.806, 6.213], [3.911, 0.792, 6.882], [8.727, 9.536, 7.394], [6.535, 2.367, 9.688], [3.847, 7.892, 7.948], [10.54, 9.112, 12.256], [3.892, 2.138, 5.924], [4.679, 3.568, 7.937], [0.535, 7.675, 8.282], [0.061, 2.708, 6.473], [6.999, 3.582, 14.51], [7.195, 4.681, 5.975], [7.486, 8.92, 6.562], [1.434, 8.998, 8.526], [0.747, 5.16, 5.462], [7.794, 9.811, 17.623], [3.81, 9.864, 6.102], [0.039, 7.016, 9.664], [8.092, 0.911, 11.214], [6.31, 8.611, 12.667], [3.033, 1.611, 12.401], [7.202, 4.192, 7.513], [10.064, 4.243, 6.124], [9.121, 8.686, 12.996], [3.676, 5.61, 11.192], [5.148, 2.332, 8.865], [7.341, 6.294, 5.914], [0.371, 0.977, 8.729], [4.124, 2.561, 11.624], [2.23, 0.055, 10.432], [2.702, 7.331, 5.59], [9.688, 4.899, 7.576], [8.979, 2.593, 8.549], [5.714, 4.137, 5.497], [2.124, 5.811, 10.808], [3.807, 4.115, 11.802], [8.275, 4.813, 9.899], [9.943, 1.676, 7.598], [4.186, 6.587, 12.365], [5.21, 1.019, 7.878], [3.831, 9.61, 12.297], [10.427, 1.397, 23.5], [3.134, 9.468, 15.753], [4.926, 10.823, 17.696], [1.678, 3.79, 21.484], [3.43, 5.208, 21.966], [1.678, 2.545, 23.072], [8.683, 7.79, 23.075], [8.987, 3.347, 19.34], [6.93, 5.209, 21.965], [7.003, 1.035, 18.165], [2.375, 10.462, 19.286], [8.366, 9.08, 19.341], [6.97, 10.477, 19.905], [3.362, 9.552, 17.86], [0.709, 8.164, 15.04], [8.689, 9.039, 21.493], [2.222, 5.005, 17.577], [1.679, 6.318, 21.685], [10.43, 10.454, 21.978], [1.681, 9.039, 21.492], [0.629, 0.648, 18.488], [3.459, 5.299, 19.882], [10.433, 9.086, 23.455], [3.429, 9.088, 23.448], [8.679, 2.543, 23.07], [3.427, 3.84, 23.441], [4.271, 8.206, 19.361], [7.418, 6.114, 18.054], [10.428, 3.839, 23.446], [5.178, 1.069, 21.682], [6.607, 7.881, 19.722], [8.953, 1.65, 18.205], [7.001, 2.581, 19.617], [5.229, 5.288, 17.852], [3.547, 6.428, 18.179], [1.733, 4.117, 19.377], [5.181, 6.322, 21.677], [3.787, 3.416, 15.776], [6.926, 3.839, 23.436], [1.945, 7.778, 17.99], [3.427, 10.456, 21.974], [3.897, 2.058, 17.191], [3.434, 6.645, 23.494], [6.856, 5.178, 19.86], [8.681, 1.066, 21.686], [10.474, 4.929, 19.846], [9.8, 0.91, 14.516], [0.564, 2.572, 19.06], [3.428, 1.399, 23.497], [9.037, 7.416, 18.243], [1.677, 1.067, 21.687], [5.176, 3.796, 21.482], [6.928, 10.457, 21.974], [8.053, 3.899, 12.388], [6.93, 6.646, 23.493], [3.567, 2.879, 18.942], [8.685, 3.79, 21.484], [8.681, 6.319, 21.682], [5.751, 4.482, 15.719], [5.452, 3.799, 19.344], [5.177, 2.545, 23.066], [5.182, 7.792, 23.072], [10.43, 6.644, 23.498], [10.43, 5.205, 21.97], [6.972, 5.978, 16.179], [1.681, 7.791, 23.076], [8.519, 4.532, 17.902], [6.932, 9.088, 23.446], [4.25, 7.698, 16.714], [5.18, 9.044, 21.49], [6.926, 1.399, 23.494], [10.698, 7.78, 17.082], [4.019, 7.836, 14.299], [0.943, 2.497, 15.035], [1.722, 6.066, 14.079], [1.111, 10.542, 15.198], [4.598, 5.538, 14.496], [4.254, 6.605, 13.743], [1.85, 4.392, 15.41], [5.868, 2.782, 17.332], [3.823, 8.3, 15.536], [10.824, 6.084, 15.95], [0.924, 6.796, 14.864], [10.144, 2.204, 14.586], [2.222, 0.946, 16.973], [7.812, 6.45, 12.079], [5.764, 0.07, 10.861], [10.119, 10.093, 19.803], [5.395, 8.329, 20.128], [9.354, 3.288, 14.257], [8.118, 3.567, 13.745], [10.689, 9.789, 17.028]]}, "notes_on_the_results": {"known_limit": "Where our DFT code holds a lanthanide's 4f shell in the core, it uses pslibrary's PAW files with an added f projector. That projector was set by agreement with VASP, so a repeat in VASP isn't wholly independent. "}, "run_times": ["melt and quench of 2 cells with the learned potential PET-MAD, 64 runs (164 atoms): 2,099 to 4,952 s each on 4 vCPUs (AMD EPYC, Intel Xeon).", "r²SCAN relaxation in our DFT code, 128 runs (164 atoms): 104 to 811 s each on 16 vCPUs (AMD EPYC, Intel Xeon).", "HSE06 single point in our DFT code, 4 runs (164 atoms): 453 to 1,046 s each on 16 vCPUs (AMD EPYC, Intel Xeon)."]}